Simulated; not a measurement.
{"formula": "YBiRuO6", "space_group": "P-31c", "property": "band gap", "method": {"name": "HSE06, without phonons or spin–orbit coupling", "program": "dft", "known_error": "In our tests HSE06 left no gap in two magnets that are measured to have one of about 1 eV or more."}, "notes": ["The calculation keeps the crystal's symmetry, so it could miss a gap that needs orbitals or charges to order, or atoms to pair.", "Spin–orbit coupling, which is left out, can open a gap in a partly filled 4d or 5d shell.", "The remaining notes are on the crystal's structure and ground state.", "Without a U, r²SCAN can turn an insulating oxide or halide with moments into a metal.", "The magnetic orders were compared without spin–orbit coupling, which is strong on Ru, and can change which is lowest.", "r²SCAN can give a metal moments that are too large, or that the real one lacks, and can choose the wrong order."], "values": {"band_gap_eV": 0.0}, "structure": {"cell": {"a": 5.486, "c": 9.245}, "sites": [["Y", "2c", "1/3", "2/3", 0.25], ["Bi", "2b", 0, 0, 0], ["Ru", "2d", "2/3", "1/3", 0.25], ["O", "12i", 0.0405, 0.3738, 0.6322]], "relaxed_in": "r²SCAN", "starting_structure": "a calculated one from the Alexandria database"}, "ground_state": {"method": "r²SCAN", "program": "dft", "energy_above_hull_meV_per_atom": 112, "band_gap_eV": 0.0, "band_gap_with_spin_orbit_eV": 0.0, "magnetic_order": "ferromagnetic"}, "notes_on_the_results": {"notes": ["Neither spin has a gap at the Fermi level in HSE06."]}, "run_times": {"this_property": ["HSE06 single point with band energies, 2 runs (18 atoms, 75 k-points, bands at 7 k-points, spin-polarised): 65 to 86 s each on 16 vCPUs (AMD EPYC).", "PBEsol+U single point, 6 runs (18 atoms, 12 k-points, spin-polarised): 7 to 11 s each on 4 vCPUs (AMD EPYC), summing to 59 s.", "PBEsol+U search for the lowest filling of the orbitals (18 atoms, 12 k-points, spin-polarised, light settings): 37 s on 4 vCPUs (AMD EPYC).", "Together these used 47 vCPU-minutes."]}}